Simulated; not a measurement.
{"formula": "ScTaO4", "space_group": "P2_1/c", "property": "relaxed structure and formation energy", "method": {"name": "r²SCAN", "program": "dft", "known_error": "On oxides and halides in our tests, it missed measured formation enthalpies by 0.07 eV per atom and volumes by 1% on average. Its competing phases and elements may have used any of our builds. Put on one zero, their energies agreed within 0.13 meV per atom in nine of ten, but about one magnetic run in fifty ended in another state."}, "notes": ["A learned potential took the relaxation's first steps, and DFT finished it. No distortion of lower symmetry was looked for, except any that an order of spins or orbitals brings, so the crystal may be unstable against one.", "The values with spin–orbit coupling rest on a further run, with no atom moved. All the others leave it out.", "The hull is built from a list of measured and predicted phases of these elements, in the same method. Most of those were relaxed by a learned potential and then loosely by DFT, which in a few left the potential's cell as it was.", "In our tests the cohesive energies of 22 transition metals missed by 0.4 eV per atom on average, and a compound carries its elements' errors in proportion.", "A label such as O1 counts that element's sites, in the structure's order.", "The formation energy is relative to hcp Sc (ferromagnetic in r²SCAN, unlike the real metal; the moments lower that metal by about 40 meV per Sc atom), bcc Ta and O₂ molecules.", "In a wide-gap oxide of Ti, V, Nb, Ta, Mo or W, the gap in r²SCAN is typically 0 to 15% below the measured edge of absorption, by our tests."], "values": {"formation_energy_eV_per_atom": -3.454, "energy_above_hull_meV_per_atom": 27, "cohesive_energy_eV_per_atom": 7.35, "band_gap_eV": 3.16, "gap_is_direct": true, "least_direct_gap_eV": 3.16, "density_g_per_cm3": 6.76, "volume_Å3_per_atom": 11.87, "magnetic_order": "none", "formation_energy_with_spin_orbit_eV_per_atom": -3.452, "band_gap_with_spin_orbit_eV": 3.14, "least_direct_gap_with_spin_orbit_eV": 3.14, "dimensions_of_bonding": 3, "is_polar": false, "nearest_neighbours_Å": {"Ta–O": 1.95, "Sc–O": 2.09}, "neighbours": {"Sc": "6 O (2 at 2.09, 2 at 2.10 and 2 at 2.15 Å) [ScO₆ octahedron, angles 76 to 104°]", "Ta": "6 O (2 at 1.95, 2 at 2.00 and 2 at 2.02 Å) [TaO₆ octahedron, angles 83 to 97°]", "O1": "1 Ta at 1.95 Å and 2 Sc at 2.09 and 2.10 Å", "O2": "2 Ta at 2.00 and 2.02 Å and 1 Sc at 2.15 Å"}, "shortest_distances_of_other_pairs_Å": {"Sc–Ta": 3.14, "Sc–Sc": 3.71, "Ta–Ta": 3.71}, "lowest_mixture_of_other_formulas": [{"formula": "Ta2O5", "space_group": "C2/c", "share_of_atoms": 0.583, "formation_energy_eV_per_atom": -3.09, "structure_is_by_analogy": true}, {"formula": "Sc2O3", "space_group": "Ia-3", "share_of_atoms": 0.417, "formation_energy_eV_per_atom": -3.857, "structure_is_from": "the Materials Project"}], "energy_above_that_mixture_meV_per_atom": -44}, "structure": {"cell": {"a": 5.706, "b": 4.775, "c": 5.677, "beta": 112.93}, "sites": [["Sc", "2a", 0, 0, 0], ["Ta", "2d", 0.5, 0, 0.5], ["O", "4e", 0.1681, 0.1828, 0.3642], ["O", "4e", 0.3626, 0.707, 0.6682]], "relaxed_in": "r²SCAN", "before_relaxation": {"source": "a calculated one from the Alexandria database", "space_group": "P2_1/c", "cell": {"a": 5.759, "b": 4.823, "c": 5.727, "beta": 113.13}, "sites": [["Sc", "2a", 0, 0, 0], ["Ta", "2d", 0.5, 0, 0.5], ["O", "4e", 0.1679, 0.1827, 0.364], ["O", "4e", 0.3628, 0.7065, 0.6681]]}}, "notes_on_the_results": {"notes": ["Through its 6 O, Sc shares edges with 2 Ta, and corners with 4 Sc (Sc–O–Sc 124°) and 4 Ta. Through its 6 O, Ta shares edges with 2 Sc, and corners with 4 Sc and 4 Ta (Ta–O–Ta 135°).", "The crystal lies 27 meV per atom above another structure of this formula, one from the Materials Project in space group P2/c. That structure has a formation energy of −3.481 eV per atom and 11.6 Å³ per atom, and is listed with 12 atoms in its primitive cell. On its own mesh of k-points, that structure's gap is 4.7 eV in r²SCAN. The Materials Project or the COD lists a sample in that space group.", "No moments survive from a start with parallel spins.", "The band gap is direct, at Γ."]}, "run_times": {"relaxation_and_ground_state": ["The learned potential PET-MAD, first guess at the structure, which DFT may not use (12 atoms): 14 s on 4 vCPUs (Intel Xeon).", "r²SCAN single point, 3 runs (12 atoms): from 7 s (40 k-points) to 14 s (256 k-points) on 4 vCPUs (AMD EPYC), summing to 31 s.", "r²SCAN relaxation (12 atoms, 64 k-points, 4 steps): 12 s on 4 vCPUs (AMD EPYC).", "r²SCAN single point with band energies (12 atoms, 64 k-points, bands at 136 k-points): 7 s on 16 vCPUs (AMD EPYC).", "r²SCAN single point with band energies (12 atoms, 64 k-points, bands at 21 k-points): 7 s on 4 vCPUs (AMD EPYC).", "r²SCAN+SOC single point with band energies (12 atoms, 40 k-points, bands at 12 k-points): 7 s on 16 vCPUs (AMD EPYC).", "Together these used 8.0 vCPU-minutes."]}}